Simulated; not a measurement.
{"formula": "Ba2NiUO6", "space_group": "Fm-3m", "property": "Bader charges", "method": {"name": "r²SCAN+U (U = 2.4 eV on Ni and 1 eV on uranium), with Bader's analysis of the density", "program": "our DFT code", "known_error": "In our tests on over 100 crystals, our DFT code's and VASP's mean charges of an element differed by 0.01 e in the median, and by about 0.3 e at most, in perchlorates, where our DFT code's match a calculation with all the electrons."}, "notes": ["A Bader charge is not an oxidation state: in a salt it's usually smaller, and in an alloy it also counts how the atoms share the space.", "Our own script averages the atoms' charges, and gives any maximum of the density on a bond between two like atoms of a non-metal or metalloid to those atoms.", "The values leave out spin–orbit coupling.", "The remaining notes are on the crystal's structure and ground state.", "In our tests on oxides of divalent Mn or Ni, the gap in r²SCAN with a U was mostly too narrow, by up to 1.8 eV.", "With spin–orbit coupling a gap in r²SCAN+U is usually too narrow, so it needn't be nearer the real one than the gap without.", "r²SCAN+U can choose the wrong magnetic order, or give one to a crystal that really has none."], "caution": "The crystal's structure or ground state is in some doubt; see the notes after the results.", "structure": {"cell": {"a": 8.353}, "sites": [["Ba", "8c", 0.25, 0.25, 0.25], ["Ni", "4a", 0, 0, 0], ["U", "4b", 0.5, 0.5, 0.5], ["O", "24e", 0.2508, 0, 0]], "relaxed_in": "r²SCAN+U (U = 2.4 eV on Ni and 1 eV on uranium)", "starting_structure": "a calculated one from the Materials Project"}, "values": {"mean_charges_e": {"Ba": 1.6, "Ni": 1.36, "U": 2.89, "O": -1.24}, "mean_basin_volumes_Å3": {"Ba": 22.3, "Ni": 8.9, "U": 13.5, "O": 13.1}}, "ground_state": {"method": "r²SCAN+U", "program": "our DFT code", "energy_above_hull_meV_per_atom": 0, "magnetic_order": "ferromagnetic", "kind_of_order_is_decided_in_this_method": false}, "notes_on_the_results": {"notes": ["The remaining notes are on the crystal's structure and ground state.", "The magnetic order is undecided, since the lowest states are too close to rank with confidence."]}, "run_times": {"this_property": ["Our DFT code, r²SCAN+U single point with Bader charges (10 atoms, 432 k-points, spin-polarised): 21 s on 4 vCPUs (AMD EPYC)."]}}